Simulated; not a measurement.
{"formula": "Sc4MgAgIn2", "space_group": "R-3m", "property": "plasma frequency and Fermi velocity", "method": {"name": "r²SCAN", "program": "The DFT code and BoltzTraP2 26.3.1", "known_error": "In our tests on 28 metals, its plasma frequencies missed the measured ones by 13% in the median and were mostly too high, most of all in the magnets Fe and FeSn, at 1.7 and 2.6 times the measured."}, "notes": ["BoltzTraP2 interpolated the bands from 132 irreducible k-points. The sums over the Fermi surface are at 300 K, without spin–orbit coupling. The plasma frequency is Drude's, unscreened. All electrons are taken to have one mean free path λ, which isn't calculated. Correlations that make electrons heavier are left out.", "These are the figures of the magnetic order that is given, and can change much with that order."], "caution": "The crystal's structure or ground state is in some doubt; see the notes after the results.", "structure": {"cell": {"a": 4.977, "c": 24.385}, "sites": [["Sc", "6c", 0, 0, 0.1292], ["Sc", "6c", 0, 0, 0.3802], ["Mg", "3a", 0, 0, 0], ["Ag", "3b", 0, 0, 0.5], ["In", "6c", 0, 0, 0.2548]], "relaxed_in": "r²SCAN", "starting_structure": "a calculated one from the Alexandria database"}, "values": {"plasma_frequency_eV": 2.44, "rms_fermi_velocity_1e5_m_per_s": 2.46, "resistivity_times_mean_free_path_1e-16_ohm_m2": 22.0, "lowest_plasma_frequency_eV": 2.41, "highest_plasma_frequency_eV": 2.48, "resistivity_times_mean_free_path_along_best_axis_1e-16_ohm_m2": 21.6, "resistivity_times_mean_free_path_along_worst_axis_1e-16_ohm_m2": 22.9, "spin_polarisation_of_current_percent": -9}, "ground_state": {"method": "r²SCAN", "program": "dft", "energy_above_hull_meV_per_atom": 18, "magnetic_order": "ferromagnetic", "kind_of_order_is_decided_in_this_method": false}, "notes_on_the_results": {"notes": ["The plasma frequency is 2.41 eV in the ab plane and 2.48 along c, with a root mean square of 2.44.", "The resistivity times λ is 21.6 × 10⁻¹⁶ Ω m² in the ab plane and 22.9 along c, with a harmonic mean of 22.0.", "The mean plasma frequency is 1.65 eV for the majority spin and 1.79 eV for the minority spin, which add in squares. In these sums the two spins have 0.48 and 0.34 states per eV and atom, with root-mean-square velocities of 2.17 and 2.80 × 10⁵ m/s. With one relaxation time, the current's spin polarisation is 9%, in favour of the minority spin.", "The remaining notes are on the crystal's structure and ground state.", "The magnetic order is undecided, since the lowest states are too close to rank with confidence. DFT often gives a metal weak moments that the real one lacks, so this one's may not be real."]}, "run_times": {"this_property": ["r²SCAN single point with band energies, 3 runs (8 atoms, 500 k-points, spin-polarised): from 22 s (bands at 58 k-points) to 28 s (bands at 320 k-points) on 16 vCPUs (AMD EPYC), summing to 76 s.", "BoltzTraP2, band interpolation and Boltzmann transport, 2 runs (8 atoms, 10 bands): 4 s (58 irreducible k-points) and 4 s (132 irreducible k-points) on 4 vCPUs (AMD EPYC).", "Together these used 21 vCPU-minutes."]}}